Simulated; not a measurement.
{"fragment": "O2", "formula": "O2", "face": "C49-TiSi₂(021)", "about": "Part of a network of reactions for the thermal atomic layer deposition of TiSi2 on itself. The slab was cut from the crystal at rev-vdW-DF2's lattice (a = 3.537, b = 13.585, c = 3.572 Å), and is 8.6 Å thick, with its lowest 56% of atoms held and Si outermost. In rev-vdW-DF2 it had the lowest surface energy, by only 0.1%, of 34 endings of 9 low-index faces that aren't polar, each in its smallest cell, at chemical potentials midway between those of the film's equilibria with its two neighbouring solids. In rev-vdW-DF2's tests of this slab with Cl, CO and an adatom, a finer k-mesh than the energies' moved an energy of adsorption by up to 0.010 eV (0.7%), a wider cell (where the site was the same) by 0.01 eV (0.8%), and more held layers by 0.04 eV (3.3%), where the percentages are of those energies' mean size. By rev-vdW-DF2's static energies this ending would take up more Si even at the film's Si-poor limit, so a lone fragment here binds to a face that would probably be partly covered. The solid TiSi2 of a cycle's reactions is the usual form, against which this one's static energy is -0.015 eV an atom in rev-vdW-DF2. The film is taken to be this form of the crystal, though it may grow in another, or be amorphous.", "method": "Plane-wave PAW DFT. rev-vdW-DF2 made the structures and vibrations, from starts that learned potentials proposed, and r²SCAN+rVV10, optB88-vdW and RPBE are single points on those structures. optB88-vdW is close kin to rev-vdW-DF2, so their agreement shows little, and RPBE has no dispersion, so it binds large fragments too weakly. A star marks what is adsorbed. Each fragment is alone in its cell on a clean face, where a film that grows is crowded and rough. Energies are electronic, with no zero-point energy unless they say so. The slab is Ti30Si60, with its lowest 50 atoms held, in a cell of 1.36 nm² by 22.5 Å, with a dipole correction. Its k-mesh is 2×2 shifted for structures and 3×3 for energies, which are extrapolated from a Gaussian smearing of 0.2 eV. Each energy had a search for lower electronic states. rev-vdW-DF2's also tested for a magnet, and the other methods have spin only where it found one. Free molecules and solids were relaxed in rev-vdW-DF2 too, in cells and meshes of their own, and each method has one cutoff for them and the slab. Atoms count as bonded within 1.22 times the sum of their covalent radii plus 0.1 Å, and hollows of different stacking aren't told apart. Wavenumbers are with the slab held still, so by the reduced mass the stretch of a bond to one of its atoms is too low, by up to about half where that atom is much the lighter.", "search": "The learned potential PET-MAD relaxed 40 starts, which were made by bringing the free molecule down onto the face, so a form that lies behind a barrier isn't among them. Another learned potential relaxed 48 more starts. DFT relaxed 4 of the proposed structures.", "known_errors": ["Against 9 binding energies of H, O and small molecules on Ru, Rh and Ir, derived from measurements, the mean absolute error was 0.33 eV (29% of the mean size) in rev-vdW-DF2, 0.49 (43%) in r²SCAN+rVV10, 0.33 (29%) in optB88-vdW and 0.29 (25%) in RPBE. In rev-vdW-DF2, all of them were too strong. RPBE's error is mostly that of NH₃ and two alkanes, which it binds too weakly or not at all. In rev-vdW-DF2, 7 differences between them of over 0.2 eV (0.61 on average) were 25% off, and 100% had the right sign. So rev-vdW-DF2 missed our pass mark (0.2 eV and 25%, with differences under 50% off and 85% right in sign). Trends between faces are barely tested. No measured case had a halogen, a precursor or a large ligand, or was on Mo or a compound.", "A random 75 early fragments were searched again, about three times as hard and from another seed. In rev-vdW-DF2 that found a state over 0.1 eV lower (3% of a mean formation energy) in 6 of them, by at most 0.8 eV. The larger ones among them had had about 50 to 65 starts on PET-MAD, where later ones have 112."], "first_starts_that_became_something_else_on_PET-MAD": {"2 O*": 38}, "adsorption_energy_eV": {"reaction": "O2(g) → O2*", "unpaired_electrons_in_the_gas": 2, "rev-vdW-DF2": -2.81, "r²SCAN+rVV10": -2.74, "optB88-vdW": -2.88, "RPBE": -2.08, "range": "0.80 eV, 30% of their mean size (0.14 eV without RPBE)", "signs": "agree"}, "formation_energy_eV": {"reaction": "2 H2O(g) → O2* + 2 H2(g)", "rev-vdW-DF2": 2.04, "r²SCAN+rVV10": 2.23, "optB88-vdW": 1.89, "RPBE": 2.64, "range": "0.75 eV, 34% of their mean size (0.34 eV without RPBE)", "signs": "agree"}, "desorption": {"about": "Whole, by detailed balance with an ideal gas, assuming that every collision sticks with no barrier, on 15 sites a nm². It may react sooner. The adsorbate's atoms vibrate harmonically on a rigid slab, with imaginary modes and those under 50 cm⁻¹ raised to that, which understates the entropy of what is loosely bound.", "°C": [200, 300, 400], "rev-vdW-DF2_zero_point_change_on_adsorbing_eV": 0.04, "free_energy_of_adsorption_at_10_Pa_eV": {"rev-vdW-DF2": [-1.6, -1.36, -1.12], "r²SCAN+rVV10": [-1.54, -1.3, -1.05], "optB88-vdW": [-1.67, -1.43, -1.19], "RPBE": [-0.88, -0.63, -0.39]}, "log10_rate_constant_per_s": {"rev-vdW-DF2": [-12.9, -7.8, -4.3], "r²SCAN+rVV10": [-12.2, -7.3, -3.8], "optB88-vdW": [-13.7, -8.5, -4.8], "RPBE": [-5.2, -1.5, 1.1], "range": [8.5, 7.0, 5.9], "range_without_RPBE": [1.5, 1.2, 1.0]}}, "in_rev-vdW-DF2": {"bonded": "O to 1 Si; O to 1 Ti", "bonds_to_the_slab_Å": {"O1–Si(s)": [1.7], "O2–Ti(s)": [1.89]}, "own_bonds_Å": {"O1–O2": 1.47}, "bader_charge_e": -1.34, "bader_charges_e": {"O1": -0.79, "O2": -0.55}, "work_function_eV": {"clean": 4.95, "with_it": 5.18}, "d_band_centre_of_the_bonded_atoms_when_clean_eV": 1.01, "largest_move_of_a_slab_atom_Å": 0.36, "wavenumbers_cm-1": "108 149 221 432 602 743", "structure_Å": "O1 0.00 0.00 1.14; O2 0.95 1.09 0.89; Si(s) -0.39 -0.45 -0.45; Ti(s) 1.44 1.66 -0.84"}, "doubts": ["Some of these results are doubtful; see the notes after them."], "notes_on_the_results": {"doubts": ["In DFT 3 of its 4 starts didn't stay whole, and the lowest of those became 2 O*, so this minimum may be a high and short-lived one, whose energy is no guide to how strongly the face binds it."]}, "run_times": ["a search for a fragment's poses with the learned potential PET-MAD (92 atoms): 172 s on 16 vCPUs (AMD EPYC).", "relaxations with a learned potential, and not DFT (92 atoms): 6 s on one shared H100.", "rev-vdW-DF2 relaxation of a slab, 5 runs (90 to 92 atoms): 52 to 456 s each on 16 vCPUs (AMD EPYC, Intel Xeon).", "rev-vdW-DF2 single point on a slab, with a search for lower electronic states, 3 runs (90 to 92 atoms): 19 to 283 s each on 16 vCPUs (AMD EPYC, Intel Xeon).", "r²SCAN+rVV10 single point on a slab, with a search for lower electronic states, 2 runs (90 to 92 atoms): 156 to 239 s each on 16 vCPUs (AMD EPYC, Intel Xeon).", "optB88-vdW single point on a slab, with a search for lower electronic states, 2 runs (90 to 92 atoms): 46 to 145 s each on 16 vCPUs (AMD EPYC, Intel Xeon).", "RPBE single point on a slab, with a search for lower electronic states, 2 runs (90 to 92 atoms): 30 to 59 s each on 16 vCPUs (AMD EPYC, Intel Xeon).", "rev-vdW-DF2 force constants of an adsorbate by finite differences in the DFT code (92 atoms): 455 s on 16 vCPUs (Intel Xeon)."]}